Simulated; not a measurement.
{"formula": "Mg3NiGa3Ge2", "space_group": "P-62m", "property": "optical response and colour of a metal", "method": {"name": "r²SCAN", "program": "dft", "known_error": "In our tests on 21 metals, its reflectance near 633 nm missed the measured one by 4 percentage points in the median, but by 19 to 28 in copper, TiN and AuAl₂, and in an earlier test by 38 in VN."}, "notes": ["The spectrum is that of independent particles, without local fields or spin–orbit coupling. The free electrons' damping isn't calculated, but taken as 0.1 eV. The transitions between bands are smeared by 0.1 eV, and their lifetimes, which would smooth peaks and dips, are left out.", "A reflectance is a flat surface's at normal incidence, and the colour is that of its mirror reflection in daylight. They and ε are means over polarisations. The film is free-standing and has that mean ε, and the sunlight is AM1.5G. The sphere is far smaller than the wavelength, and a value for a range is a mean over photon energy. The dip is the lowest clear local minimum from 390 to 750 nm, and its place is only rough.", "The lowest plasmon is taken as the first energy at which ε₁ rises through zero with an ε₂ under 2, or under 5 if that zero is sharp. The strongest peak of energy loss can lie far higher. Over 8 eV ε₁ often grazes zero, so the plasmon can be many eV wide, and another zero could have counted. Its energy hasn't been tested against measurement."], "structure": {"cell": {"a": 6.72, "c": 3.879}, "sites": [["Mg", "3f", 0.3915, 0, 0], ["Ni", "1a", 0, 0, 0], ["Ga", "3g", 0.7626, 0, 0.5], ["Ge", "2d", "1/3", "2/3", 0.5]], "relaxed_in": "r²SCAN", "starting_structure": "a calculated one from the Alexandria database"}, "values": {"unscreened_plasma_energy_of_free_electrons_eV": 4.62, "least_unscreened_plasma_energy_over_polarisations_eV": 3.83, "polarisation_of_plasmon_and_onset": "along c", "lowest_plasmon_eV": 15.14, "interband_onset_eV": null, "reflectance_percent": {"450 nm": 59, "550 nm": 63, "633 nm": 67, "650 nm": 67}, "permittivity_at_633_nm": {"ε1": 6.0, "ε2": 40}, "dip_in_reflectance": {"wavelength_nm": 440, "reflectance_percent": 58}, "interband_ε2": {"0.5 eV": 10, "0.75 eV": 24, "1 eV": 25, "1.25 eV": 33, "1.5 eV": 33, "2 eV": 39, "3 eV": 23, "5 eV": 7.4}, "colour_CIELAB": {"L*": 84, "a*": 0, "b*": 3, "C*": 3}, "sunlight_absorbed_by_an_opaque_piece_percent": 37, "daylight_through_a_10_nm_film_percent": 10, "width_of_hyperbolic_range_eV": 0.0, "absorption_of_a_small_sphere_in_water_um2_per_um3": {"400 to 700 nm": 10, "700 to 1350 nm": 2.7}, "mean_interband_ε2_from_800_to_2500_nm": 27}, "ground_state": {"method": "r²SCAN", "program": "dft", "energy_above_hull_meV_per_atom": 73, "magnetic_order": "none"}, "notes_on_the_results": {"notes": ["The free electrons' plasma energy is 4.62 eV (3.8 across c and 5.9 along c). The plasmon is given for light polarised along c, where the crystal conducts best. That polarisation's ε₁ first rises through zero at 2.66 eV, but with an ε₂ of 9.6 that is too damped to count as a plasmon. The lowest zero that is sharp, or has little loss, is the plasmon at 15.14 eV.", "Up to 8 eV, the mean ε₂ of the transitions between bands has a local peak of 39 at 1.9 eV. For light polarised along c, the ε₂ of the transitions between bands is already over 1 at 0.3 eV, the lowest energy that is looked at, so no onset is given. A clear window, in which it stays under 1 just above the plasmon, is looked for only where the plasmon lies under 5 eV.", "At 633 nm, by axis, ε is 16 + 52i across c and −14 + 14i along c. Depending on the polarisation, it reflects 65% across c and 71% along c, a contrast of 7 points by the unrounded values.", "Between 0.5 and 5 eV, a small sphere of it in water absorbs with its most prominent peak at 2.72 eV, where its cross-section for each volume is 14 μm² per μm³ and ε is 0.96 + 9.4i for the polarisation that absorbs most. By 5 eV that cross-section has risen further, to 48. The sphere's plasmon needs ε₁ near −3.5 and a small ε₂.", "From 0.56 eV to 2.34 eV, ε₁ is negative for one polarisation and positive for another, and that is the widest of several such stretches. But to count as hyperbolic it has to be larger in size than ε₂ in both, and no such range is 0.05 eV wide. Within that stretch it comes nearest at 0.70 eV, where ε is 19 + 23i across c and −35 + 41i along c."]}, "run_times": {"this_property": ["r²SCAN single point with independent-particle optics (9 atoms, 539 k-points, 109 bands, k·p interpolation between the k-points): 51 s on 4 vCPUs (AMD EPYC)."]}}